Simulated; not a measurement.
{"formula": "Mg2Rh4In2B", "space_group": "I4/mmm", "property": "orbital make-up of the electronic states", "method": {"name": "r²SCAN, with Löwdin's projections of the states", "program": "our DFT code", "known_error": "In our tests on 61 crystals, our DFT code and VASP agreed within 0.05 eV on a centre and 1 point on a share nine times in ten, but another choice of orbitals often changes a share by 10 to 60% of itself, and typically moves a centre by 0.1 eV, or by 0.3 for an early metal's d and 0.7 for a metal's p."}, "notes": ["Our DFT code projects the states on free atoms' orbitals, made orthogonal by Löwdin's method, and our own script averages over energy, so counts and shares are approximate.", "A shell's centre is the mean energy of the middle 80% of its filled states, over all its element's atoms, and its marks are the means around their 10% and 90% points. Its count includes its share of the bonds, so a formally empty shell has one too.", "Energies are from the Fermi level, and states are counted down to −12 eV, or −17 for In 5s, In 5p and B 2p. A shell may have gaps between its marks, so its centre is a mean and needn't be a level. Weight in a distant band can pull a mark far out, and the centre too.", "Densities of states are of both spins, and are converged to about 5%, except beside narrow peaks and in dips. Those at the Fermi level are averaged over about 0.1 eV, so beside a steep edge they take in its tail.", "The rest of the states lies in shells that aren't named, such as most elements' outer s, or in no orbital, as between the atoms. Most metals' empty p shells aren't projected on, so their neighbours' counts and shares take in part of that weight.", "These states are calculated without spin–orbit coupling, which would split In 5p."], "structure": {"cell": {"a": 5.949, "c": 7.678}, "sites": [["Mg", "4e", 0, 0, 0.2971], ["Rh", "8h", 0.2404, 0.2404, 0], ["In", "4d", 0, 0.5, 0.25], ["B", "2a", 0, 0, 0]], "relaxed_in": "r²SCAN", "starting_structure": "a calculated one from the Alexandria database"}, "values": {"filled_shells": {"Rh 4d": {"electrons_per_atom": 8.5, "centre_eV": -2.58, "lower_mark_eV": -4.9, "upper_mark_eV": -1.1}, "In 5s": {"electrons_per_atom": 1.2, "centre_eV": -6.48, "lower_mark_eV": -7.7, "upper_mark_eV": -3.2}, "In 5p": {"electrons_per_atom": 2.3, "centre_eV": -3.34, "lower_mark_eV": -6.3, "upper_mark_eV": -1.0}, "B 2p": {"electrons_per_atom": 2.4, "centre_eV": -4.67, "lower_mark_eV": -6.5, "upper_mark_eV": -1.6}}, "states_at_the_fermi_level_per_eV_per_atom": 0.26, "mean_states_per_eV_per_atom_in_ranges_from_the_fermi_level": {"−1.5 to 0 eV": 0.69, "−0.3 to 0 eV": 0.25, "0 to 0.3 eV": 0.26, "0 to 1.5 eV": 0.34}, "shares_at_the_fermi_level_percent": {"Rh 4d": 53, "In 5p": 16, "B 2p": 8, "In 5s": 6, "the rest": 17}, "states_at_the_fermi_level_per_eV_per_atom_of_its_element": {"Rh 4d": 0.3, "In 5s": 0.068, "In 5p": 0.19, "B 2p": 0.19}}, "ground_state": {"method": "r²SCAN", "program": "our DFT code", "energy_above_hull_meV_per_atom": 44, "magnetic_order": "none"}, "notes_on_the_results": {"notes": ["Within 1.5 eV of the Fermi level the density of states, per eV and atom and averaged over about 0.1 eV, is highest (1.56) at −1.25 eV. It stays above half of that from −2.53 to −1.02 eV, which reaches beyond those 1.5 eV. Within 1.5 eV of the Fermi level it is lowest (0.23) at +0.45 eV."]}, "run_times": {"this_property": ["Our DFT code, r²SCAN single point with density of states (9 atoms, 9×9×9 k-mesh, 16×16×16 k-mesh for the density of states): 21 s on 16 vCPUs (AMD EPYC)."]}}